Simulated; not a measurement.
{"formula": "YP3O9", "space_group": "P2_1/m", "property": "relaxed structure and formation energy", "method": {"name": "r²SCAN", "program": "dft", "known_error": "On oxides and halides in our tests, it missed measured formation enthalpies by 0.07 eV per atom and volumes by 1% on average. Its competing phases and elements may have used any of our builds. Put on one zero, their energies agreed within 0.13 meV per atom in nine of ten, but about one magnetic run in fifty ended in another state."}, "notes": ["A learned potential took the relaxation's first steps, and DFT finished it. No distortion of lower symmetry was looked for, except any that an order of spins or orbitals brings, so the crystal may be unstable against one.", "The hull is built from a list of measured and predicted phases of these elements, in the same method. Most of those were relaxed by a learned potential and then loosely by DFT, which in a few left the potential's cell as it was.", "In our tests the cohesive energies of 22 transition metals missed by 0.4 eV per atom on average, and a compound carries its elements' errors in proportion.", "A label such as Y1 counts that element's sites, in the structure's order.", "The formation energy is relative to hcp Y (ferromagnetic in r²SCAN, unlike the real metal; the moments lower that metal by about 40 meV per Y atom), black P (measured enthalpies usually start from red P or else from white P, which lies higher) and O₂ molecules.", "The gap in r²SCAN is typically 20 to 30% too narrow, by our tests."], "structure": {"cell": {"a": 7.008, "b": 9.714, "c": 11.047, "beta": 91.86}, "sites": [["Y", "2e", 0.1731, 0.25, 0.4633], ["Y", "2e", 0.3117, 0.25, 0.9815], ["P", "2e", 0.6851, 0.25, 0.3727], ["P", "2e", 0.8224, 0.25, 0.8949], ["P", "4f", 0.2663, 0.0102, 0.2326], ["P", "4f", 0.3271, 0.0339, 0.716], ["O", "2e", 0.4904, 0.25, 0.4228], ["O", "2e", 0.626, 0.25, 0.9424], ["O", "2e", 0.8524, 0.25, 0.4595], ["O", "2e", 0.989, 0.25, 0.9816], ["O", "4f", 0.1492, 0.0864, 0.32], ["O", "4f", 0.151, 0.6251, 0.1974], ["O", "4f", 0.2292, 0.0911, 0.6057], ["O", "4f", 0.2804, 0.0902, 0.8363], ["O", "4f", 0.2959, 0.6279, 0.723], ["O", "4f", 0.3279, 0.0839, 0.122], ["O", "4f", 0.449, 0.5503, 0.3052]], "relaxed_in": "r²SCAN", "before_relaxation": {"source": "a measured one from the Crystallography Open Database", "space_group": "P2_1/m", "cell": {"a": 6.997, "b": 9.693, "c": 10.989, "beta": 91.84}, "sites": [["Y", "2e", 0.173, 0.25, 0.4635], ["Y", "2e", 0.311, 0.25, 0.982], ["P", "2e", 0.6848, 0.25, 0.3737], ["P", "2e", 0.8218, 0.25, 0.8965], ["P", "4f", 0.2666, 0.0095, 0.2326], ["P", "4f", 0.3269, 0.0338, 0.7159], ["O", "2e", 0.4893, 0.25, 0.4234], ["O", "2e", 0.6265, 0.25, 0.945], ["O", "2e", 0.8513, 0.25, 0.4611], ["O", "2e", 0.9886, 0.25, 0.9834], ["O", "4f", 0.1496, 0.0853, 0.3202], ["O", "4f", 0.1511, 0.6255, 0.1965], ["O", "4f", 0.2285, 0.0914, 0.6056], ["O", "4f", 0.2797, 0.09, 0.837], ["O", "4f", 0.2969, 0.6283, 0.7225], ["O", "4f", 0.3276, 0.0839, 0.1222], ["O", "4f", 0.449, 0.5506, 0.3051]]}}, "values": {"formation_energy_eV_per_atom": -2.734, "energy_above_hull_meV_per_atom": 0, "cohesive_energy_eV_per_atom": 5.8, "band_gap_eV": 6.63, "gap_is_direct": true, "least_direct_gap_eV": 6.63, "density_g_per_cm3": 2.88, "volume_Å3_per_atom": 14.45, "magnetic_order": "none", "dimensions_of_bonding": 3, "is_polar": false, "nearest_neighbours_Å": {"P–O": 1.48, "Y–O": 2.23}, "neighbours": {"Y1 and Y2": "6 O at 2.23 to 2.28 Å [YO₆ octahedron, angles 85 to 100°]", "P1, P2, P3 and P4": "4 O at 1.48 to 1.60 Å", "O1, O2, O3, O4, O5, O7, O8 and O10": "1 P at 1.48 to 1.49 Å and 1 Y at 2.23 to 2.28 Å", "O6, O9 and O11": "2 P at 1.58 to 1.60 Å (131 to 136° apart)"}, "lowest_mixture_of_other_formulas": [{"formula": "YP5O14", "space_group": "C2/c", "share_of_atoms": 0.513, "formation_energy_eV_per_atom": -2.54, "structure_is_from": "the Materials Project"}, {"formula": "Y2P4O13", "space_group": "C222_1", "share_of_atoms": 0.487, "formation_energy_eV_per_atom": -2.906, "structure_is_from": "the Materials Project"}], "energy_above_that_mixture_meV_per_atom": -15}, "measured": ["Measured at an unlisted temperature: a = 6.997 Å, b = 9.693 Å, c = 10.989 Å and β = 91.84° (Graia et al., Solid State Sciences 5, 393, 2003; COD 1533452). The relaxed volume is 0.9% larger. In the measured cell, the relaxed fractional coordinates put every atom within 0.03 Å of its measured place.", "Measured: volume 14.33 Å³/atom (diffraction)."], "notes_on_the_results": {"notes": ["Through its 6 O, each Y shares corners with 6 P. Through its 4 O, each P shares corners with 2 Y and 2 P (P–O–P 131 to 136°).", "Another structure of this formula, in space group R-3, lies 6 meV per atom above the crystal.", "The relaxed crystal is itself among the listed phases, one from the Materials Project, and the Materials Project or the COD lists a sample in its space group.", "No moments survive from a start with parallel spins.", "The band gap is direct, at Γ. The valence bands are as high at the zone-boundary point k = (0.5, 0, 0), to within 0.01 eV. Here k is in the reciprocal axes of the conventional cell."]}, "run_times": {"relaxation_and_ground_state": ["The learned potential PET-MAD, first guess at the structure, which DFT may not use (52 atoms): 21 s on 4 vCPUs (AMD EPYC).", "r²SCAN single point, 2 runs (52 atoms): 10 s (12 k-points, spin-polarised) and 22 s (60 k-points) on 16 vCPUs (AMD EPYC).", "r²SCAN relaxation (52 atoms, 12 k-points, 6 steps): 21 s on 16 vCPUs (AMD EPYC).", "r²SCAN single point with band energies, 2 runs (52 atoms, 12 k-points): 13 s (bands at 10 k-points) and 34 s (bands at 60 k-points) on 16 vCPUs (AMD EPYC).", "Together these used 28 vCPU-minutes."]}}